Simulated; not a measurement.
{"series": "Scattering at the faces of NiSi (MnP type), with half of a further layer, as a strip between two straight steps", "what_changes": "the face", "about": "These values are gathered from the members' own records, and the series may have further members that aren't given here. A pair of members is compared in the methods that have both. The methods disagree on it if two put it in opposite orders, each by more than any stated margin, and it's otherwise too close to tell if one is within that margin. Signs are counted likewise. A percentage is null where the mean size is within the margin. Agreement between methods doesn't show that they're right.", "quantities": [{"quantity": "drift_lost", "methods_and_checks": ["Plane-wave PAW DFT in the DFT code gave the probabilities with which the face reflects each Bloch state at the Fermi level of a half-infinite crystal into each other one. Boltzmann's equation then gave what that costs a current along the face, with the crystal's own band velocities and one mean free path for all states. Nothing is fitted. Structures were relaxed in r²SCAN (with rVV10 under a sheet), in cells about 1 nm wide, but for steps and ordered layers. A learned potential first relaxed any defects and roughness, and annealed or melted any cover that was laid at random, which may have ordered. All methods share those structures. Faces and their endings were chosen by their geometry, and not by their energies. drift_lost is 0 for a face that keeps every electron's velocity along it, and 1 for a diffuse one, and it passes 1 where electrons are turned back. One minus it is the specularity that gives a thick film the same resistivity under Fuchs' boundary condition on this crystal's own Fermi surface. That isn't the one that the free-electron formula would fit, nor the share that keeps its wavevector. The added resistivity times the thickness is for one such face on a film that is much thicker than the mean free path, and doesn't depend on that path. Both are means over the current's directions in the face, unless one is named. A point defect's cross-section is the rise in drift_lost over the flat bare face's, times the area for each defect. The atoms are frozen. Left out are roughness on scales beyond the cell, any conduction by surface states or by a covering layer itself, collisions while an electron lingers at the face, and a thin film's own quantised bands. This method missed its lab check. The main method differed from 14 measured rises in resistivity of thin single-crystal films, of 6 elemental metals, by a factor of 1.8 on average (all too low), with a guessed roughness or cover and the other face diffuse. In the one magnet it was over fourfold too low. It differed from 12 measured effects of covering or roughening a face by a factor of 2.0 on average, and on differences between one metal's covers did hardly better than predicting none. Nearly all of those measurements are from one laboratory. No compound has a firm check. Earlier calculations of scattering at faces missed too. For adsorbates in eight small cells, a cutoff of 570 eV, a thicker slab and a denser self-consistent mesh each moved drift_lost by at most 1.5%, four times the summed k-points by at most 3% (but one bare face's by 7%), and a deeper and finer relaxation by at most 6%. Cells 1.5 times as wide moved it by at most 3% for four rough faces and by +13% for an oxidised one, and raised four lone adsorbates' cross-sections by 0 to 23%. A smearing of 0.2 eV can itself change a face's reflections. Quantum wave packets, in tight-binding models fitted to DFT, were run on wide unrelaxed films 4 to 10 nm thick, with a lifetime of 15 fs. Their rise over the bulk's resistivity was the following multiple of this model's for the same finite film: 1.07 to 1.4 for rough Cu(111) and Cu(100), 1.4 to 1.6 for rough Rh(111), 1.6 to 2.4 for rough Mo(100), 0.8 to 0.9 for flat Cu(111), 1.2 to 1.3 for flat Rh(111), and 1.6 to 1.9 for flat Mo(100). On flat Cu(100) they gave a rise of 2 to 4%, where this model gives under 0.5%."], "members": [{"member": "NiSi(001), ending in Si that lies 0.59 Å above the next layer, of Ni", "note": "A whole layer of the conductor is 2.78 Å thick. Its steps are about 15.3 Å apart. In this cell the flat bare face is unreconstructed, though in a wider one it reconstructs, and its drift_lost in r²SCAN is then 0.43 at the Fermi level. Its own record has a further doubt.", "r²SCAN": 0.404, "PBEsol": 0.409, "LAK": 0.412}, {"member": "NiSi(010)", "note": "A whole layer of the conductor is 1.67 Å thick. Its steps are about 11.1 Å apart. In this cell the flat bare face is reconstructed, with its outermost atoms 0.34 Å rms off the crystal's period. It may differ in another cell or when warm.", "r²SCAN": 0.691, "PBEsol": 0.695, "LAK": 0.696}], "agreement": {"margin": 0.02, "all methods": {"on_each_member's_sign": {"agree": 2, "disagree": 0}, "on_each_pair's_order": {"agree": 1, "disagree": 0}}, "PBEsol against r²SCAN": {"on_each_member's_sign": {"agree": 2, "disagree": 0}, "on_each_pair's_order": {"agree": 1, "disagree": 0}, "mean_difference": 0.0045, "mean_absolute_difference_as_percent_of_the_mean_size": 0.8, "mean_absolute_difference_in_changes_between_members_as_percent_of_their_mean_size": 0.3}, "LAK against r²SCAN": {"on_each_member's_sign": {"agree": 2, "disagree": 0}, "on_each_pair's_order": {"agree": 1, "disagree": 0}, "mean_difference": 0.0065, "mean_absolute_difference_as_percent_of_the_mean_size": 1.2, "mean_absolute_difference_in_changes_between_members_as_percent_of_their_mean_size": 1.0}}}, {"quantity": "one face's added resistivity times the film's thickness, in µΩ cm nm", "methods_and_checks": ["Plane-wave PAW DFT in the DFT code gave the probabilities with which the face reflects each Bloch state at the Fermi level of a half-infinite crystal into each other one. Boltzmann's equation then gave what that costs a current along the face, with the crystal's own band velocities and one mean free path for all states. Nothing is fitted. Structures were relaxed in r²SCAN (with rVV10 under a sheet), in cells about 1 nm wide, but for steps and ordered layers. A learned potential first relaxed any defects and roughness, and annealed or melted any cover that was laid at random, which may have ordered. All methods share those structures. Faces and their endings were chosen by their geometry, and not by their energies. drift_lost is 0 for a face that keeps every electron's velocity along it, and 1 for a diffuse one, and it passes 1 where electrons are turned back. One minus it is the specularity that gives a thick film the same resistivity under Fuchs' boundary condition on this crystal's own Fermi surface. That isn't the one that the free-electron formula would fit, nor the share that keeps its wavevector. The added resistivity times the thickness is for one such face on a film that is much thicker than the mean free path, and doesn't depend on that path. Both are means over the current's directions in the face, unless one is named. A point defect's cross-section is the rise in drift_lost over the flat bare face's, times the area for each defect. The atoms are frozen. Left out are roughness on scales beyond the cell, any conduction by surface states or by a covering layer itself, collisions while an electron lingers at the face, and a thin film's own quantised bands. This method missed its lab check. The main method differed from 14 measured rises in resistivity of thin single-crystal films, of 6 elemental metals, by a factor of 1.8 on average (all too low), with a guessed roughness or cover and the other face diffuse. In the one magnet it was over fourfold too low. It differed from 12 measured effects of covering or roughening a face by a factor of 2.0 on average, and on differences between one metal's covers did hardly better than predicting none. Nearly all of those measurements are from one laboratory. No compound has a firm check. Earlier calculations of scattering at faces missed too. For adsorbates in eight small cells, a cutoff of 570 eV, a thicker slab and a denser self-consistent mesh each moved drift_lost by at most 1.5%, four times the summed k-points by at most 3% (but one bare face's by 7%), and a deeper and finer relaxation by at most 6%. Cells 1.5 times as wide moved it by at most 3% for four rough faces and by +13% for an oxidised one, and raised four lone adsorbates' cross-sections by 0 to 23%. A smearing of 0.2 eV can itself change a face's reflections. Quantum wave packets, in tight-binding models fitted to DFT, were run on wide unrelaxed films 4 to 10 nm thick, with a lifetime of 15 fs. Their rise over the bulk's resistivity was the following multiple of this model's for the same finite film: 1.07 to 1.4 for rough Cu(111) and Cu(100), 1.4 to 1.6 for rough Rh(111), 1.6 to 2.4 for rough Mo(100), 0.8 to 0.9 for flat Cu(111), 1.2 to 1.3 for flat Rh(111), and 1.6 to 1.9 for flat Mo(100). On flat Cu(100) they gave a rise of 2 to 4%, where this model gives under 0.5%."], "members": [{"member": "NiSi(001), ending in Si that lies 0.59 Å above the next layer, of Ni", "note": "A whole layer of the conductor is 2.78 Å thick. Its steps are about 15.3 Å apart. In this cell the flat bare face is unreconstructed, though in a wider one it reconstructs, and its drift_lost in r²SCAN is then 0.43 at the Fermi level. Its own record has a further doubt.", "r²SCAN": 7.14, "PBEsol": 7.1, "LAK": 7.4}, {"member": "NiSi(010)", "note": "A whole layer of the conductor is 1.67 Å thick. Its steps are about 11.1 Å apart. In this cell the flat bare face is reconstructed, with its outermost atoms 0.34 Å rms off the crystal's period. It may differ in another cell or when warm.", "r²SCAN": 14.99, "PBEsol": 15.12, "LAK": 15.15}], "agreement": {"margin": 0.3, "all methods": {"on_each_member's_sign": {"agree": 2, "disagree": 0}, "on_each_pair's_order": {"agree": 1, "disagree": 0}}, "PBEsol against r²SCAN": {"on_each_member's_sign": {"agree": 2, "disagree": 0}, "on_each_pair's_order": {"agree": 1, "disagree": 0}, "mean_difference": 0.045, "mean_absolute_difference_as_percent_of_the_mean_size": 0.8, "mean_absolute_difference_in_changes_between_members_as_percent_of_their_mean_size": 2.2}, "LAK against r²SCAN": {"on_each_member's_sign": {"agree": 2, "disagree": 0}, "on_each_pair's_order": {"agree": 1, "disagree": 0}, "mean_difference": 0.21, "mean_absolute_difference_as_percent_of_the_mean_size": 1.9, "mean_absolute_difference_in_changes_between_members_as_percent_of_their_mean_size": 1.3}}}]}